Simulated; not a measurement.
{"formula": "TlFeScCl6", "space_group": "C2", "property": "orbital make-up of the electronic states", "method": {"name": "r²SCAN+U+rVV10 (U = 2.5 eV on Fe), with Löwdin's projections of the states", "program": "our DFT code", "known_error": "In our tests on eleven compounds of Cr to Ni, VASP's U, which acts on other orbitals than our DFT code's, gave the d states 1 to 9 points more of the valence edge, in one made the lowest empty state another band's, and moved the d states' centre up by up to 0.4 eV and the anion's p down by up to 0.6 in the five where those were compared, while another choice of orbitals often changes a share by 10 to 60% of itself."}, "notes": ["Our DFT code projects the states on free atoms' orbitals, made orthogonal by Löwdin's method, and our own script averages over energy, so counts and shares are approximate.", "A shell's centre is the mean energy of the middle 80% of its filled states, over all its element's atoms, and its marks are the means around their 10% and 90% points. Its count includes its share of the bonds, so a formally empty shell has one too.", "Energies are from the valence-band top, and states are counted down to −12 eV, or −17 for Tl 6s, Tl 6p, Sc 3d and Cl 3p. A shell may have gaps between its marks, so its centre is a mean and needn't be a level. Weight in a distant band can pull a mark far out, and the centre too.", "The U lowers the filled states of the shell that it acts on and raises the empty ones, so these figures depend on its size.", "The shares of the highest filled and the lowest empty state are means over any states that are degenerate with them. Those within 0.3 eV can differ, since a flatter band nearby can outweigh that state.", "The rest of the states lies in shells that aren't named, such as most elements' outer s, or in no orbital, as between the atoms. Most metals' empty p shells aren't projected on, so their neighbours' counts and shares take in part of that weight.", "The d shell of Sc is wide enough to take in part of the neighbours' states, so its weight in the filled states can be too high.", "These states are calculated without spin–orbit coupling, which would split Tl 6p.", "The remaining notes are on the crystal's structure and ground state.", "The crystal's structure is within 0.1 Å of space group P312.", "In our tests on five chlorides and bromides, the gap in r²SCAN with a U was up to 1.5 eV too narrow.", "r²SCAN+U+rVV10 can choose the wrong magnetic order, or give one to a crystal that really has none.", "With a U, an order of the d orbitals can distort a crystal far more than it really does."], "caution": "The crystal's structure or ground state is in some doubt; see the notes after the results.", "structure": {"cell": {"a": 6.465, "b": 11.199, "c": 6.898, "beta": 90.22}, "sites": [["Tl", "2a", 0, 0, 0], ["Fe", "2b", 0, 0.6663, 0.5], ["Sc", "2b", 0, 0.3316, 0.5], ["Cl", "4c", 0.1264, 0.5002, 0.706], ["Cl", "4c", 0.1842, 0.8139, 0.7048], ["Cl", "4c", 0.1859, 0.1874, 0.7102]], "relaxed_in": "r²SCAN+U+rVV10 (U = 2.5 eV on Fe)", "starting_structure": "a calculated one from the Alexandria database"}, "values": {"filled_shells": {"Tl 6s": {"electrons_per_atom": 2.0, "centre_eV": -3.17, "lower_mark_eV": -5.1, "upper_mark_eV": -0.7}, "Tl 6p": {"electrons_per_atom": 0.7, "centre_eV": null, "lower_mark_eV": null, "upper_mark_eV": -1.8}, "Fe 3d": {"electrons_per_atom": 6.2, "centre_eV": -3.45, "lower_mark_eV": -5.1, "upper_mark_eV": -0.2}, "Sc 3d": {"electrons_per_atom": 1.5, "centre_eV": null, "lower_mark_eV": null, "upper_mark_eV": -1.8}, "Cl 3p": {"electrons_per_atom": 5.5, "centre_eV": -2.58, "lower_mark_eV": -4.2, "upper_mark_eV": -1.3}}, "shares_within_0.3_eV_of_the_valence_band_top_percent": {"Fe 3d": 84, "Cl 3p": 14, "Tl 6s": 1, "Sc 3d": 1, "the rest": 1}, "shares_within_0.3_eV_of_the_conduction_band_bottom_percent": {"Sc 3d": 67, "Fe 3d": 20, "Cl 3p": 6, "Tl 6p": 3, "the rest": 4}, "shares_of_the_highest_filled_state_percent": {"Fe 3d": 83, "Cl 3p": 14, "Tl 6s": 1, "the rest": 1}, "shares_of_the_lowest_empty_state_percent": {"Fe 3d": 43, "Sc 3d": 42, "Tl 6p": 7, "Cl 3p": 4, "the rest": 4}}, "ground_state": {"method": "r²SCAN+U+rVV10", "program": "our DFT code", "energy_above_hull_meV_per_atom": 25, "magnetic_order": "antiferromagnetic", "kind_of_order_is_decided_in_this_method": false}, "notes_on_the_results": {"notes": ["Part of Tl 6p lies far down, among the s bands, which pull its lower mark down to −14.9 eV, and can pull its centre too, which comes out at −5.77 eV, so neither is given as a value.", "Part of Sc 3d lies far down, among the s bands, which pull its lower mark down to −12.0 eV, and can pull its centre too, which comes out at −3.63 eV, so neither is given as a value.", "The remaining notes are on the crystal's structure and ground state.", "The crystal's relaxation began in space group P312 with 9 atoms in the primitive cell, and didn't keep that symmetry.", "The magnetic order is undecided, since the lowest states are too close to rank with confidence.", "The gap depends on the order: in r²SCAN+U+rVV10 and on the same k-points, another state, with a net moment of 4.0 μB per formula unit, has a gap that is 0.06 eV narrower.", "The electrons with a U may settle in several states, and this is the lowest that a search found in this cell."]}, "run_times": {"this_property": ["Our DFT code, r²SCAN+U+rVV10 single point with density of states (18 atoms, 45 k-points, 490-point k-mesh for the density of states, spin-polarised): 6.0 min on 16 vCPUs (Intel Xeon)."]}}